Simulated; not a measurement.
{"material": "amorphous B₃₅Fe₃₅Ni₃₀", "nominal_atomic_percent": {"B": 35.0, "Fe": 35.0, "Ni": 30.0}, "how_its_cells_were_made": "The learned potential PET-OMat-S 1.0 cooled 4 melts of about 100 atoms (starting temperature 2500 to 2700 K) at 70 to 76 K/ps, with its pressure corrected to DFT's, to 45% of their starting temperature, and then to 300 K in a few ps. VASP, in r²SCAN at one k-point, with collinear spin from a ferromagnetic start, then relaxed each glass's atoms and volume at 0 K. So fast a quench leaves more disorder than a real glass has, and the composition may really crystallise or unmix.", "cell": "Number 3 of 4. One cell's values scatter about the glass's.", "atoms_in_the_cell": {"B": 34, "Fe": 34, "Ni": 29}, "structure": {"method": "A learned potential's quench, relaxed in r²SCAN by VASP.", "cubic_cell_side_angstrom": 9.613, "positions_angstrom": {"B": [[4.78, 1.44, 7.14], [0.23, 7.32, 6.93], [3.37, 9.16, 5.14], [7.37, 6.44, 2.48], [0.57, 9.29, 1.48], [8.45, 0.23, 6.36], [5.83, 5.57, 2.03], [1.87, 6.54, 0.54], [2.67, 8.69, 7.95], [8.77, 3.6, 1.57], [4.87, 8.12, 5.33], [7.39, 1.37, 9.29], [3.37, 2.54, 0.22], [2.24, 4.55, 7.53], [2.14, 8.56, 3.97], [1.62, 9.61, 5.24], [0.32, 3.21, 0.12], [4.57, 5.06, 4.88], [8.36, 8.3, 7.23], [8.36, 5.22, 8.45], [3.51, 7.13, 7.45], [4.03, 9.31, 1.18], [6.62, 2.83, 4.25], [3.42, 3.45, 1.82], [5.17, 1.84, 3.55], [7.35, 7.98, 3.37], [5.37, 6.14, 0.31], [1.1, 2.05, 7.05], [1.04, 2.94, 4.0], [7.57, 0.45, 1.21], [4.83, 4.51, 6.67], [7.99, 4.08, 7.16], [1.59, 5.74, 2.07], [5.66, 8.45, 3.86]], "Fe": [[2.11, 7.8, 6.07], [7.93, 3.4, 9.24], [2.64, 4.6, 3.72], [4.44, 2.94, 5.37], [7.38, 5.6, 0.62], [5.2, 7.65, 1.9], [8.99, 7.05, 8.87], [3.82, 7.7, 9.47], [5.14, 0.62, 5.24], [2.34, 4.3, 0.04], [4.64, 8.84, 7.23], [6.5, 7.49, 8.5], [5.13, 4.03, 0.63], [4.04, 5.49, 8.47], [6.56, 2.58, 6.64], [1.15, 0.73, 3.28], [5.01, 3.91, 3.15], [6.26, 4.84, 8.13], [7.96, 6.23, 6.67], [1.39, 3.07, 1.89], [0.38, 3.96, 7.81], [6.96, 8.27, 5.61], [1.92, 3.36, 5.78], [9.56, 7.23, 1.89], [0.74, 9.39, 7.31], [9.39, 8.42, 5.03], [5.96, 6.39, 3.99], [3.73, 0.64, 8.89], [8.91, 3.8, 5.27], [6.7, 0.33, 7.46], [3.64, 5.71, 1.63], [8.74, 2.34, 3.29], [3.7, 7.02, 4.05], [6.6, 4.59, 5.44]], "Ni": [[8.66, 9.45, 2.81], [6.29, 0.31, 2.76], [8.42, 6.33, 4.26], [3.66, 3.09, 7.77], [2.82, 1.0, 6.55], [0.16, 4.69, 3.11], [8.53, 9.35, 9.05], [2.41, 7.98, 2.01], [1.36, 8.49, 9.51], [1.68, 6.41, 8.13], [1.56, 1.91, 8.91], [5.86, 9.53, 0.21], [4.59, 1.71, 1.58], [2.31, 0.78, 1.29], [5.27, 6.53, 6.46], [1.29, 6.73, 3.83], [9.29, 1.48, 0.98], [3.09, 5.55, 6.08], [7.37, 4.4, 2.97], [7.49, 8.04, 1.21], [0.25, 1.44, 5.39], [7.48, 1.05, 4.84], [6.96, 2.38, 1.56], [3.92, 9.51, 3.2], [3.06, 2.2, 3.51], [0.18, 5.15, 0.57], [0.69, 5.71, 5.85], [5.64, 2.19, 8.89], [8.79, 1.8, 7.65]]}}, "density": {"method": "The volume that VASP's r²SCAN gave after the learned potential's quench.", "known_error": "Against 31 measured amorphous metals it was 3% high on average, and its root-mean-square error in a change was 9%.", "g_per_cm3": 7.42}}